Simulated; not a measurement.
{"formula": "FePt4ZnGa2", "space_group": "P4/mmm", "property": "altermagnetism and spin splitting", "method": {"name": "r²SCAN", "program": "dft", "known_error": "Its classing of a given order agreed with a second analysis for all 137 antiferromagnets in our tests, so it is as sure as the calculated order and structure."}, "notes": ["The values leave out spin–orbit coupling.", "The remaining notes are on the crystal's structure and ground state.", "r²SCAN puts the magnetic metals Cr, Fe and Co too low in energy beside many of their compounds, so one that has been made can seem unstable, most of all where that element is among its competing phases.", "r²SCAN can give a metal moments that are too large, or that the real one lacks, and can choose the wrong order."], "values": {"is_altermagnet": false, "largest_spin_moment_within_a_sphere_μB": 3.3}, "structure": {"cell": {"a": 4.544, "c": 5.597}, "sites": [["Fe", "1a", 0, 0, 0], ["Pt", "4i", 0, 0.5, 0.2476], ["Zn", "1d", 0.5, 0.5, 0.5], ["Ga", "1b", 0, 0, 0.5], ["Ga", "1c", 0.5, 0.5, 0]], "relaxed_in": "r²SCAN", "starting_structure": "a calculated one from the Open Quantum Materials Database"}, "ground_state": {"method": "r²SCAN", "program": "dft", "energy_above_hull_meV_per_atom": 69, "magnetic_order": "antiferromagnetic"}, "notes_on_the_results": {"notes": ["In the calculated order, spins are parallel out to 4.54 Å, and opposed in all of the Fe–Fe pairs at 5.60 Å and in none at 6.43 Å. The real crystal's pattern can be another.", "It isn't an altermagnet, since a translation takes one spin's atoms to the other's, which makes the two spins' bands the same at every k-point. None of the orders that were searched is one."]}}